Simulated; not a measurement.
{"formula": "Sr2LaTi2O7", "space_group": "Cm", "property": "a calculation that gave no result", "of": {"calculation": "small strains"}, "method": {"name": "small strains, for the crystal as relaxed in r²SCAN+U (U = 1.4 eV on Ti)", "program": "The DFT code for the ground state"}, "notes": ["The remaining notes are on the crystal's structure and ground state.", "r²SCAN+U can choose the wrong magnetic order, or give one to a crystal that really has none.", "A U can give moments to a compound with one d electron that really has none, as it does the metal SrVO₃, and VO₂, whose ions really pair.", "With a U, an order of the d orbitals can distort a crystal far more than it really does."], "caution": "The crystal's structure or ground state is in some doubt; see the notes after the results.", "structure": {"cell": {"a": 20.804, "b": 3.92, "c": 7.88, "beta": 100.92}, "sites": [["Sr", "2a", 0, 0, 0], ["Sr", "2a", 0.0001, 0, 0.5015], ["Sr", "2a", 0.1775, 0, 0.0882], ["Sr", "2a", 0.1775, 0, 0.5907], ["La", "2a", 0.8102, 0, 0.4058], ["La", "2a", 0.8101, 0, 0.9059], ["Ti", "2a", 0.4001, 0, 0.2006], ["Ti", "2a", 0.4, 0, 0.7009], ["Ti", "2a", 0.5925, 0, 0.7969], ["Ti", "2a", 0.593, 0, 0.2972], ["O", "2a", 0.0915, 0, 0.2964], ["O", "2a", 0.092, 0, 0.7967], ["O", "2a", 0.2974, 0, 0.1471], ["O", "2a", 0.2973, 0, 0.6515], ["O", "2a", 0.392, 0, 0.4484], ["O", "2a", 0.3933, 0, 0.9456], ["O", "2a", 0.4918, 0, 0.2476], ["O", "2a", 0.4925, 0, 0.7458], ["O", "2a", 0.5915, 0, 0.0409], ["O", "2a", 0.592, 0, 0.5522], ["O", "2a", 0.6969, 0, 0.8495], ["O", "2a", 0.6978, 0, 0.3492], ["O", "2a", 0.8922, 0, 0.1967], ["O", "2a", 0.8932, 0, 0.6974]], "relaxed_in": "r²SCAN+U (U = 1.4 eV on Ti)", "starting_structure": "a calculated one, made by putting other elements into a structure from the Materials Project or the Crystallography Open Database and relaxing it with the learned potential PET-OMat"}, "ground_state": {"method": "r²SCAN+U", "program": "dft", "energy_above_hull_meV_per_atom": 6, "magnetic_order": "ferromagnetic", "kind_of_order_is_decided_in_this_method": false}, "notes_on_the_results": {"notes": ["A strained cell's calculation didn't finish.", "The remaining notes are on the crystal's structure and ground state.", "The crystal's structure is within 0.1 Å of space group I4mm.", "The crystal's relaxation began in space group I4mm with 12 atoms in the primitive cell, and didn't keep that symmetry.", "The ground state's Fermi level lies about 1.2 eV above a gap of about 2.0 eV, with 2 electrons between them for every 24 atoms.", "The crystal comes out as a metal with its U, which suits insulators: a U favours moments, and an order of charges or orbitals that would open a gap can be missed."]}, "run_times": {"this_calculation": ["r²SCAN+U relaxation in a fixed cell for the elastic constants, out of memory (48 atoms, 12×12×12 k-mesh, spin-polarised): 60 s on 32 vCPUs (AMD EPYC)."]}}